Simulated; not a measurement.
{"material": "amorphous Ge₆Se₅₇Te₃₇", "nominal_atomic_percent": {"Ge": 6.0, "Se": 57.0, "Te": 37.0}, "how_its_cells_were_made": "A learned potential (a NEP) cooled 6 melts of about 100 atoms (starting temperature 1200 K) at 0.7 K/ps, under 0.3 GPa, and another, PET-MAD, annealed them. VASP, in r²SCAN+rVV10 without spin, then relaxed each glass's atoms and volume at 0 K. The melts were cooled under a load, which was chosen to bring six trial glasses near their measured densities. So fast a quench leaves more disorder than a real glass has, and the composition may really crystallise or unmix.", "cell": "Number 1 of 5. One cell's values scatter about the glass's.", "atoms_in_the_cell": {"Ge": 6, "Se": 57, "Te": 37}, "structure": {"method": "A learned potential's quench, last relaxed in r²SCAN+rVV10 by our DFT code.", "cubic_cell_side_angstrom": 14.828, "positions_angstrom": {"Ge": [[12.94, 13.33, 5.82], [6.26, 3.94, 1.15], [14.07, 3.09, 0.16], [11.13, 9.6, 8.21], [4.02, 5.72, 0.04], [6.28, 4.6, 9.44]], "Se": [[2.14, 1.73, 9.64], [3.92, 3.53, 0.97], [5.31, 0.08, 12.85], [6.6, 0.56, 5.32], [6.44, 3.3, 7.48], [0.7, 7.05, 9.26], [7.93, 6.29, 9.05], [11.43, 12.41, 4.17], [1.14, 9.33, 9.76], [3.17, 1.01, 13.01], [5.32, 9.19, 13.71], [6.6, 3.5, 11.52], [2.67, 6.01, 12.91], [13.5, 12.63, 14.61], [3.42, 6.24, 3.54], [14.17, 4.47, 11.75], [14.63, 14.05, 11.01], [3.98, 12.63, 4.35], [6.49, 11.96, 1.29], [6.73, 4.33, 3.43], [7.78, 2.48, 0.07], [13.66, 7.55, 12.6], [14.2, 1.18, 1.61], [12.27, 11.62, 8.89], [1.41, 10.47, 3.94], [1.59, 6.84, 7.11], [0.16, 8.44, 4.01], [12.02, 0.25, 7.08], [0.57, 4.92, 0.91], [0.14, 2.51, 12.84], [14.82, 12.12, 3.06], [9.82, 12.02, 0.64], [3.04, 7.37, 1.48], [1.66, 0.63, 1.62], [1.62, 12.35, 11.11], [10.7, 3.87, 6.95], [8.32, 7.46, 1.71], [11.75, 9.37, 5.93], [4.3, 11.2, 1.47], [6.36, 5.88, 14.56], [1.1, 3.08, 4.24], [8.76, 10.01, 8.15], [10.12, 2.73, 4.93], [3.45, 13.35, 10.01], [3.28, 4.29, 11.4], [0.05, 13.98, 4.56], [11.06, 0.82, 13.88], [12.16, 2.21, 3.82], [13.95, 11.7, 7.25], [6.57, 7.75, 5.49], [14.81, 9.28, 0.8], [12.25, 5.54, 6.38], [4.94, 8.88, 8.61], [4.06, 5.46, 9.52], [11.53, 7.74, 9.6], [4.22, 7.76, 5.09], [14.47, 8.0, 6.24]], "Te": [[9.15, 13.4, 4.76], [14.11, 5.25, 3.09], [7.04, 12.97, 10.62], [1.03, 3.29, 8.04], [11.52, 3.69, 0.25], [7.46, 10.51, 14.12], [8.37, 1.75, 8.44], [8.31, 10.37, 10.64], [10.98, 14.17, 1.16], [6.91, 14.27, 7.86], [3.12, 11.72, 6.59], [11.63, 8.97, 11.87], [1.78, 14.12, 14.26], [11.96, 6.18, 1.54], [12.33, 1.25, 11.22], [12.5, 10.38, 0.46], [3.66, 11.22, 13.82], [10.39, 14.56, 9.92], [13.06, 3.54, 9.61], [7.28, 10.09, 4.75], [8.82, 0.5, 2.74], [3.0, 3.45, 5.88], [0.74, 9.11, 13.21], [8.87, 14.37, 12.28], [6.57, 0.19, 0.26], [9.88, 5.69, 12.67], [4.18, 0.36, 4.66], [5.61, 11.15, 7.65], [9.1, 5.23, 2.84], [13.13, 12.27, 12.01], [13.8, 1.94, 5.89], [9.39, 9.31, 3.09], [10.56, 7.23, 5.15], [3.53, 9.28, 10.68], [9.12, 3.39, 11.32], [2.47, 14.44, 7.96], [7.9, 7.24, 11.38]]}}, "density": {"method": "The volume that VASP's r²SCAN+rVV10 gave after the learned potential's quench.", "known_error": "It was about 4% under the measured density in 32 chalcogenide glasses and films.", "g_per_cm3": 4.92}, "thermal_conductivity": {"method": "Calculated by the harmonic theory of Allen and Feldman, in r²SCAN+rVV10 without spin, by our plane-wave PAW DFT code. That relaxed the cell's atoms again at its volume, to 0.003 eV/Å, and found its force constants by perturbation theory, at 300 eV and Γ. They were interpolated to 4×4×4 wavevectors. The long-ranged forces of the Born charges are left out in this cell, where the filled and empty levels at that k-point, which may be a defect's, lie within 0.5 eV, and the levels there are smeared by 0.05 eV. A mode's diffusivity sums its couplings to the others by the heat flux, and we gave that sum's delta function a Gaussian's standard deviation of 0.3 meV, which is four spacings of the lower half of the modes. The modes have Bose–Einstein statistics, and the structure is frozen at every temperature. Anharmonicity, the long free paths of sound waves, any electrons' heat and a film's interfaces are left out.", "known_error": "It usually reads low, and it failed its check on changes. For about 35 chalcogenide glasses and films at room temperature, it gave a median of about 0.75 of the measured value, and 0.6 to 1.15 for eight in ten. Most bulk selenides read about 0.7, as did Ge₂Sb₂Te₅, the best-measured film, while one laboratory's films and two Te-rich glasses mostly read high. It followed the changes among bulk Ge–Ga–Se glasses, but among like tellurides it did worse than assuming none. Other temperatures are unchecked, and many such glasses soften or crystallise below 600 K.", "at_300_k_w_per_m_k": 0.128, "along_x_y_and_z_at_300_k_w_per_m_k": [0.122, 0.128, 0.133], "by_temperature_w_per_m_k": {"100 K": 0.121, "150 K": 0.125, "200 K": 0.127, "250 K": 0.127, "300 K": 0.128, "400 K": 0.128, "500 K": 0.128, "600 K": 0.129}}, "notes_on_the_results": {"remarks": ["One melt gave no relaxation. The relaxation stalled."]}, "run_times": ["r²SCAN+rVV10 relaxation, perturbation theory and Allen–Feldman sums in our DFT code (100 atoms): 3,483 s on 16 vCPUs (AMD EPYC)."]}